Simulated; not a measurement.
{"formula": "Ru3Sn2S2", "space_group": "R-3m", "property": "a calculation that gave no result", "of": {"calculation": "magnetocrystalline anisotropy", "settings": {"functional": "r2SCAN", "self-consistent": false}}, "method": {"name": "magnetocrystalline anisotropy, for the crystal as relaxed in r²SCAN", "program": "dft"}, "notes": ["The remaining notes are on the crystal's structure and ground state.", "The magnetic orders were compared without spin–orbit coupling, which is strong on Ru, and can change which is lowest.", "r²SCAN can give a metal moments that are too large, or that the real one lacks, and can choose the wrong order."], "caution": "The crystal's structure or ground state is in some doubt; see the notes after the results.", "structure": {"cell": {"a": 5.633, "c": 13.455}, "sites": [["Ru", "9d", 0.5, 0, 0.5], ["Sn", "3a", 0, 0, 0], ["Sn", "3b", 0, 0, 0.5], ["S", "6c", 0, 0, 0.2886]], "relaxed_in": "r²SCAN", "starting_structure": "a calculated one from the Alexandria database"}, "ground_state": {"method": "r²SCAN", "program": "dft", "energy_above_hull_meV_per_atom": 78, "magnetic_order": "antiferromagnetic", "kind_of_order_is_decided_in_this_method": false}, "notes_on_the_results": {"notes": ["The anisotropy is not settled, since the spins' response to spin–orbit coupling could not be solved.", "The remaining notes are on the crystal's structure and ground state.", "The magnetic order is undecided, since the lowest states are too close to rank with confidence."]}, "run_times": {"this_calculation": ["r²SCAN single point with force-theorem magnetic anisotropy, stopped by an error (14 atoms, 196 k-points, spin-polarised): 71 s on 16 vCPUs (Intel Xeon)."]}}